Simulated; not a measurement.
{"material": "amorphous Si₄₄H₃₅C₂₁ at 1.864 g/cm³", "nominal_atomic_percent": {"C": 21.0, "H": 35.0, "Si": 44.0}, "how_its_cells_were_made": "Learned potentials (NEPs) cooled 6 melts of about 132 atoms (starting temperature 2900 to 3400 K) at 6.3 to 29 K/ps, at the stated density. Of several coolings of each, the amorphous one of lowest energy was annealed by the learned potential PET-MAD. The amorphous ones were 2 from NEP89 and 4 from the NEP fitted to PBEsol. VASP, in r²SCAN+rVV10 without spin, then relaxed each glass's atoms at 0 K. Springs hindered gas molecules from forming while it was hot. The density is an input. So fast a quench leaves far more dangling bonds than a real film has, and the composition may really crystallise or unmix.", "caution": "Some of these results are doubtful; see the notes after them.", "cell": "Number 3 of 6. One cell's values scatter about the glass's.", "atoms_in_the_cell": {"C": 28, "H": 46, "Si": 58}, "structure": {"method": "A learned potential's quench, last relaxed in r²SCAN+rVV10 by our DFT code.", "cubic_cell_side_angstrom": 12.146, "positions_angstrom": {"C": [[2.91, 8.62, 8.43], [7.55, 6.36, 10.07], [1.12, 9.17, 5.56], [5.94, 11.71, 9.91], [0.99, 6.36, 8.18], [0.16, 6.57, 6.87], [8.95, 5.86, 10.43], [11.4, 9.49, 7.93], [8.16, 7.39, 3.39], [10.61, 2.19, 8.97], [8.74, 6.58, 6.47], [5.52, 9.12, 6.07], [10.41, 8.67, 5.08], [9.57, 9.34, 9.68], [10.99, 9.06, 9.3], [10.91, 3.54, 5.61], [3.09, 11.6, 8.37], [5.7, 0.62, 8.81], [12.13, 2.11, 8.87], [2.48, 11.24, 7.21], [3.82, 7.34, 8.53], [5.49, 10.29, 9.57], [4.23, 9.66, 5.46], [7.56, 5.65, 6.7], [10.95, 4.4, 4.35], [10.0, 0.9, 9.48], [11.93, 8.57, 10.15], [11.26, 2.1, 5.32]], "H": [[0.17, 10.09, 8.02], [7.79, 4.91, 7.48], [1.55, 5.11, 3.49], [11.4, 5.98, 6.96], [5.48, 12.04, 10.85], [7.6, 7.18, 9.35], [8.91, 0.91, 9.41], [9.92, 3.61, 6.08], [0.29, 1.25, 8.26], [5.54, 9.25, 7.15], [0.48, 5.6, 8.8], [4.75, 7.44, 7.97], [8.9, 5.01, 11.11], [7.53, 9.95, 11.69], [9.29, 8.86, 10.61], [7.05, 7.35, 3.45], [7.32, 5.1, 5.79], [5.56, 8.04, 5.9], [7.02, 11.69, 10.12], [11.63, 3.93, 6.35], [7.9, 1.11, 11.59], [8.89, 9.01, 8.88], [11.32, 1.5, 6.23], [5.83, 9.6, 10.35], [6.02, 9.97, 8.66], [10.52, 1.63, 4.66], [6.66, 6.18, 7.0], [7.54, 2.23, 7.23], [5.18, 3.99, 8.65], [10.64, 10.2, 7.57], [11.91, 4.27, 3.83], [10.36, 0.05, 8.88], [10.19, 2.42, 7.98], [9.4, 10.42, 9.78], [6.06, 0.2, 7.86], [10.84, 5.47, 4.56], [9.02, 7.09, 7.4], [9.62, 5.98, 6.21], [7.0, 5.56, 9.57], [9.55, 6.63, 10.92], [10.27, 0.71, 10.52], [9.49, 5.55, 9.53], [6.3, 1.51, 9.01], [0.08, 2.04, 4.81], [10.32, 3.02, 9.62], [0.4, 3.0, 8.38]], "Si": [[1.91, 8.67, 0.44], [3.61, 10.13, 9.38], [1.16, 5.93, 5.34], [0.14, 3.27, 0.19], [10.47, 0.35, 2.08], [7.32, 10.69, 3.27], [6.31, 5.5, 1.16], [8.62, 5.97, 2.21], [1.88, 0.25, 1.81], [1.19, 7.93, 4.11], [7.97, 1.86, 0.73], [4.06, 9.62, 3.52], [11.72, 8.65, 12.04], [7.47, 1.39, 5.99], [5.2, 1.35, 5.12], [3.98, 11.79, 0.91], [11.1, 8.48, 3.23], [3.97, 11.5, 4.77], [7.97, 2.53, 4.02], [5.72, 3.06, 3.53], [3.99, 4.41, 9.48], [2.08, 0.24, 5.79], [8.24, 0.59, 2.72], [4.86, 5.08, 4.48], [7.2, 9.76, 5.42], [0.64, 5.55, 0.54], [1.34, 7.81, 9.37], [4.26, 6.57, 10.32], [8.68, 7.92, 5.13], [10.26, 10.6, 5.22], [8.5, 11.43, 6.4], [2.83, 8.01, 2.49], [0.95, 12.09, 11.75], [11.26, 10.92, 0.5], [9.6, 3.97, 3.08], [0.42, 10.91, 5.04], [2.01, 2.59, 1.58], [2.66, 9.46, 6.63], [3.18, 2.42, 10.37], [5.55, 10.26, 1.85], [5.97, 3.13, 1.16], [10.86, 6.93, 1.36], [2.73, 10.57, 11.5], [0.12, 11.07, 2.73], [7.01, 8.92, 0.5], [4.26, 6.05, 2.43], [3.05, 4.58, 5.89], [0.88, 1.99, 10.54], [11.78, 8.37, 6.41], [6.35, 6.93, 11.45], [2.84, 5.77, 7.95], [10.27, 2.59, 1.26], [3.36, 2.19, 6.43], [3.88, 1.13, 8.58], [2.16, 6.79, 11.29], [4.02, 2.0, 0.36], [2.25, 4.85, 2.15], [8.62, 8.93, 2.32]]}}, "density": {"method": "It's an input.", "g_per_cm3": 1.86}, "pressure": {"method": "The static pressure at that density, in r²SCAN+rVV10 by our DFT code.", "known_error": "It was within 1.5 GPa of VASP's in 19 films. It depends on the quench, and isn't a prediction of a deposited film's stress.", "gpa": -1.2}, "thermal_conductivity": {"method": "Calculated by the harmonic theory of Allen and Feldman, in r²SCAN+rVV10 without spin, by our plane-wave PAW DFT code. That relaxed the cell's atoms again at its volume, to 0.003 eV/Å, and found its force constants by perturbation theory, at 500 eV and the k-point (¼, ¼, ¼). They were interpolated to 4×4×4 wavevectors. The long-ranged forces of the Born charges are left out in this cell, where the filled and empty levels at that k-point, which may be a defect's, lie within 0.5 eV, and the levels there are smeared by 0.05 eV. A mode's diffusivity sums its couplings to the others by the heat flux, and we gave that sum's delta function a Gaussian's standard deviation of 1.2 meV, which is four spacings of the lower half of the modes. The modes have Bose–Einstein statistics, and the structure is frozen at every temperature. Anharmonicity, the long free paths of sound waves, any electrons' heat and a film's interfaces are left out.", "known_error": "It failed its check, and can read far too low. For 17 films of silicon nitride, silicon and carbon at room temperature, it gave a median 0.7 of the measured value, and 0.4 to 1.0 for eight in ten. It told them apart no better than one constant does. Hydrogenated silicon came out at a third of the measured value, and a bulk diamond-like carbon at under a tenth. Three carbon films read 0.8 to 1.5 at room temperature, and 0.4 to 0.9 at 100 K.", "at_300_k_w_per_m_k": 0.488, "along_x_y_and_z_at_300_k_w_per_m_k": [0.465, 0.524, 0.476], "by_temperature_w_per_m_k": {"100 K": 0.295, "150 K": 0.384, "200 K": 0.436, "250 K": 0.468, "300 K": 0.488, "400 K": 0.512, "500 K": 0.524, "600 K": 0.531}}, "notes_on_the_results": {"caution": ["Some or all of this glass's cells have partly unmixed, into domains about as wide as a cell. So the values can depend on the cell's size, and needn't be a uniform glass's."], "remarks": ["The cells together hold free molecules, which a real film might lose: 1 C3H8, 3 CH4, 1 H6Si2."]}, "run_times": ["r²SCAN+rVV10 relaxation, perturbation theory and Allen–Feldman sums in our DFT code (132 atoms): 1,660 s on 16 vCPUs (AMD EPYC)."]}